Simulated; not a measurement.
{"formula": "K2BeF4", "space_group": "Pnma", "property": "surface energy and band edges", "of": {"face": "(0 0 1)", "termination": "K, with 2 F at 0.38 Å beneath it as cut"}, "method": {"name": "r²SCAN on a slab, with HSE06 for the band edges that are marked so", "program": "dft", "known_error": "In our tests on ten faces, ionisation energies were on average 0.4 eV off in HSE06 and 0.8 in r²SCAN, and up to 1.1 and 1.7 too low (MgO), and seven faces' affinities 0.3 and 0.4 eV off on average, and up to 0.9 and 1.2; the surface energy is untested."}, "notes": ["The band edges are the crystal's own, and leave out the face's states in the gap.", "The cut breaks 29.3 K–F (2.64 to 3.31 Å) bonds per nm², for the two new faces together.", "The slab is bare and stoichiometric. A learned potential (PET-OMat) chose its cut and starting positions, from which r²SCAN relaxed it, with its middle held. A reconstruction may have been missed.", "The remaining notes are on the crystal's structure and ground state.", "The gap of a halide in r²SCAN is typically 25 to 35% too narrow, by our tests."], "caution": "Some of these results are doubtful; see the notes after them.", "structure": {"cell": {"a": 7.285, "b": 5.614, "c": 9.803}, "sites": [["K", "4c", 0.0143, 0.25, 0.1907], ["K", "4c", 0.3425, 0.25, 0.9076], ["Be", "4c", 0.2657, 0.25, 0.5799], ["F", "4c", 0.1919, 0.25, 0.4308], ["F", "4c", 0.4772, 0.25, 0.5856], ["F", "8d", 0.1893, 0.0252, 0.6517]], "relaxed_in": "r²SCAN", "starting_structure": "a calculated one from the Materials Project", "slab": {"atoms": 84, "thickness_A": 29.4, "surface_cell": {"a": 5.61, "b": 7.29, "gamma": 90.0}}}, "values": {"surface_energy_J_per_m2": 0.31, "ionisation_energy_eV": 7.28, "electron_affinity_eV": -0.84, "ionisation_energy_hse06_eV": 8.39, "electron_affinity_hse06_eV": -1.06, "filled_surface_states_above_valence_top_eV": 0.15, "tensile_surface_stress_averaged_over_directions_N_per_m": 0.1, "outer_atoms_move_out_from_slab_middle_A": {"K": -0.11}}, "ground_state": {"method": "r²SCAN", "program": "dft", "energy_above_hull_meV_per_atom": 0, "magnetic_order": "none"}, "notes_on_the_results": {"notes": ["The slab's lowest empty level lies 1.0 eV below the crystal's conduction band. It isn't counted as a state of the face, since it is bound by under 0.7 eV, if at all, and so probably spreads into the vacuum.", "The gap is wider than any in our tests, so the band edges may be off by more than in those.", "The remaining notes are on the crystal's structure and ground state.", "The crystal's relaxation began in space group Pna2_1 with 28 atoms in the primitive cell, and ended within 0.03 Å of the higher symmetry of space group Pnma.", "Learned potentials relaxed some other structures of this formula and put them higher, and DFT didn't calculate them, so one may still be lower."]}, "run_times": {"this_property": ["The learned potential PET-OMat, first guess at the structure, which DFT may not use (28 atoms): 17 s on 4 vCPUs (Intel Xeon).", "The learned potential PET-OMat, screening and relaxations of candidate slabs, 3 runs (at most 128 atoms): from 3.2 min (1 face) to 11 min (13 faces) on 16 vCPUs, summing to 18 min.", "r²SCAN relaxation in a fixed cell, 8 runs (cell with vacuum): from 20 s (56 atoms, 6 k-points, 5 steps) to 36 s (84 atoms, 9 k-points, 4 steps) on 16 vCPUs (AMD EPYC), summing to 3.9 min.", "r²SCAN single point, 12 runs (cell with vacuum): from 11 s (56 atoms, 6 k-points) to 45 s (84 atoms, 12 k-points) on 16 vCPUs (AMD EPYC), summing to 4.9 min.", "r²SCAN single point, 3 runs (28 atoms): from 26 s (36 k-points) to 29 s (48 k-points) on 4 vCPUs (AMD EPYC), summing to 81 s.", "r²SCAN single point with band energies, 4 runs (84 atoms, cell with vacuum): from 51 s (9 k-points, bands at 14 k-points) to 1.9 min (12 k-points, bands at 29 k-points) on 16 vCPUs (AMD EPYC), summing to 5.2 min.", "r²SCAN single point with band energies, 2 runs (28 atoms, bands at 1 k-point): 20 s (18 k-points) and 20 s (24 k-points) on 4 vCPUs (AMD EPYC).", "HSE06 single point, 5 runs: from 18 s (28 atoms, 18 k-points) to 1.7 min (56 atoms, 6 k-points, cell with vacuum) on 16 vCPUs (AMD EPYC), summing to 5.8 min.", "Together these used 10 vCPU-hours.", "These runs were for 4 cuts of its faces together."]}}